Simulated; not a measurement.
{"formula": "CHKN4O", "space_group": "P2_1/c", "property": "spin–orbit splittings at the band edges", "method": {"name": "r²SCAN with spin–orbit coupling", "program": "dft", "known_error": "In our tests on 11 semiconductors with no atom heavier than tellurium, r²SCAN's split-off energies were typically 5% under the measured ones (in Carrier and Wei, arXiv:cond-mat/0403409), while its gaps are usually too narrow, and its spin splittings have had only one test against measurement (Sakano et al., arXiv:1205.3005)."}, "notes": ["The bands, and so the gap, were made self-consistent with spin–orbit coupling, with no atom moved.", "The crystal has an inversion, which with time reversal keeps every level twofold, so no band's spins are split.", "The remaining notes are on the crystal's structure and ground state.", "The gap in r²SCAN+rVV10 is typically 20 to 30% too narrow, by our tests."], "caution": "The crystal's structure or ground state is in some doubt; see the notes after the results.", "values": {"r²SCAN_gap_without_the_coupling_eV": 3.99, "r²SCAN_gap_with_the_coupling_eV": 3.99, "valence_top_at": "Γ", "conduction_bottom_at": "Γ", "valence_spin_splitting_meV": 0, "valence_spin_splitting_coefficient_α_eV_Å": 0, "conduction_spin_splitting_meV": 0, "conduction_spin_splitting_coefficient_α_eV_Å": 0}, "structure": {"cell": {"a": 3.966, "b": 12.834, "c": 7.928, "beta": 103.53}, "sites": [["K", "4e", 0.1295, 0.0074, 0.2686], ["C", "4e", 0.357, 0.7024, 0.0649], ["O", "4e", 0.2885, 0.6067, 0.0612], ["N", "4e", 0.1822, 0.7234, 0.4557], ["N", "4e", 0.327, 0.6297, 0.4988], ["N", "4e", 0.3855, 0.2455, 0.8237], ["N", "4e", 0.4151, 0.1444, 0.8687], ["H", "4e", 0.0358, 0.2323, 0.1475]], "relaxed_in": "r²SCAN+rVV10", "starting_structure": "a measured one from the Crystallography Open Database"}, "ground_state": {"method": "r²SCAN+rVV10", "program": "dft", "energy_above_hull_meV_per_atom": 212, "magnetic_order": "none"}, "notes_on_the_results": {"notes": ["Without the coupling, neither edge is a threefold level that lies clear of the other bands, so no split-off energy is given.", "The remaining notes are on the crystal's structure and ground state.", "Its volume ends 7% smaller than in the measured structure from which it began."]}, "run_times": {"this_property": ["r²SCAN single point (32 atoms, 24 k-points): 21 s on 4 vCPUs (AMD EPYC).", "r²SCAN single point (32 atoms, 112 k-points): 14 s on 16 vCPUs (AMD EPYC).", "r²SCAN single point with band energies (32 atoms, 24 k-points, bands at 74 k-points): 16 s on 16 vCPUs (AMD EPYC).", "r²SCAN single point with band energies (32 atoms, 24 k-points, bands at 5 k-points): 45 s on 4 vCPUs (Intel Xeon).", "r²SCAN+SOC single point with band energies (32 atoms, 24 k-points, with a search for the band edges over many further k-points): 25 s on 16 vCPUs (AMD EPYC).", "Together these used 19 vCPU-minutes."]}}